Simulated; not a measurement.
{"material": "amorphous SiO₂/largely crystalline HfO₂ with an oxide layer of 75% P and 25% Sr", "family": "dipole layers between amorphous silica and largely crystalline hafnia", "design": {"dopant": "Sr", "codopant": "P", "share": 75}, "added_cations_1e14_per_cm2": {"P": 5.44, "Sr": 1.81}, "method": "Learned potentials made this structure. NEP89 quenched the two films, and PET-MAD relaxed them, and then, with every mass set to 25 u, melted the middle of the stack at 5000 K, held it at 3200 K for 4.5 ps, cooled it to 1400 K in 9 ps and then to 100 K, and relaxed it. r²SCAN at 500 eV (PAW, Γ point, dipole correction) then relaxed it for up to 12 steps, towards 0.12 eV/Å. Atoms tagged 0 stayed where the potentials put them, and those tagged 2 moved as one body. The undoped stacks' and crystalline oxides' values were calculated beforehand in the DFT code, with the same PAW files. A threshold shift is the vacuum step of a blank, which is the same stack with a layer of HfO₂, less this stack's. In trials with P alone, no chain of bonds joined the silica to the hafnia in 3 of 16 cells. The shift of such a cell is that of two separate faces with the oxide between them, and not of a bonded gate stack.", "check_against_measurements": "This method missed its check: for six elements, differences between mean shifts were 0.32 V off, where 0.25 was allowed and predicting no change gives 0.44. That supports a large change's direction, and not its size. The other quantities are unchecked. No measured shift was compared for P. Measured with Sr alone, in other stacks: the most negative of five caps of unknown dose (Kirsch et al., Applied Physics Letters, 2008), whose shifts were 0.25 to 0.6 V in size (Sivasubramani et al., VLSI Symposium 2007).", "limits": "There is no silicon channel, gate metal or fixed charge, and the layer was put at the interface by hand. The potentials have no explicit long-range electrostatics. PET-MAD's energies favour large dipoles more than r²SCAN's do, so it probably exaggerates differences between layers. The slab's free faces can set its gap. The melt's height is fixed by an assumed volume for each oxide, which the added thickness mostly repeats.", "note": "This is one small glass. Its step scatters from glass to glass by 0.6 to 1.2 V, depending on the layer, so only the mean of many is a prediction. A state's shares are as the DFT code divides it among the atoms, and another division would give other shares.", "zero_of_the_shifts": "The blank only adds HfO₂ to HfO₂, which should shift nothing, yet its vacuum step lies 0.26 ± 0.05 V from that of the stack with no layer, for an unknown cause. So the zero of these shifts is unsure by about that much, and those from the blank were mostly more negative than the measured ones.", "threshold_shift_of_all_cells_V": {"mean": -0.526, "standard_error": 0.096, "cells": 126, "mean_from_the_stack_with_no_layer": -0.262}, "r2SCAN": {"vacuum_step_hafnia_less_silica_eV": -0.78, "slab_gap_eV": 4.177, "highest_filled_state_shares": {"Si": 0.0, "O": 0.95, "Hf": 0.04, "P": 0.0, "Sr": 0.0}, "lowest_empty_state_shares": {"Si": 0.0, "O": 0.4, "Hf": 0.6, "P": 0.0, "Sr": 0.0}, "threshold_shift_V": -0.764, "largest_force_left_eV_per_angstrom": 0.092, "dopants": {"P": {"effective_coordination_number": 3.88, "oxygen_bond_angstrom": 1.539, "share_of_its_oxygens_on_Si": 0.13, "share_of_its_oxygens_on_Hf": 0.65}, "Sr": {"effective_coordination_number": 4.88, "oxygen_bond_angstrom": 2.523, "share_of_its_oxygens_on_Si": 0.0, "share_of_its_oxygens_on_Hf": 0.6}}, "Si_O_Si_bridges": 46, "oxygens_on_one_Si": 4, "O_O_bonds": 0}, "structure_from_the_learned_potentials": {"cell_angstrom": [10.5, 10.5, 30.0], "elements": "Si O Si Si Si O O O O Si O O Si O O O O O Si O O Si O O Si Si O Si O Si O O O O Si O O Si O Si O O O Si Si O Si Si Si O Si O O O Si O O O O O O O O Si O O O O O Si O O Hf O Hf O O O O O O Hf O O O Hf Hf O Hf O O Hf Hf Hf O O Hf O Hf O O Hf Hf Hf O Hf O O O Hf O O Hf Hf Hf O O O O O O Hf O O Hf O O O O O O O O O O Hf O O Hf Hf O O O O O O O P P O P O O Sr O P O O Sr O O O P O O O O P O", "tags": "0000100111000100000111001101100111011011100001101100001110011011110010002212121222122121222221112111211221222211221221211221112222211111121111111111111111111111111111111", "positions_angstrom": [[8.664, 9.329, 6.212], [10.185, 8.838, 6.151], [7.684, 6.596, 6.065], [7.259, 2.282, 8.49], [8.882, 8.519, 11.091], [2.057, 10.131, 6.133], [5.978, 1.662, 7.697], [2.394, 5.877, 11.35], [4.374, 7.44, 11.91], [2.772, 2.358, 9.046], [9.453, 3.037, 5.218], [3.985, 9.291, 7.608], [4.941, 5.082, 6.238], [10.25, 0.103, 9.263], [10.035, 4.465, 7.467], [1.264, 8.725, 8.196], [8.048, 9.364, 7.732], [1.68, 3.224, 8.264], [7.469, 8.053, 8.531], [3.482, 9.868, 12.561], [3.532, 7.333, 9.429], [1.903, 10.009, 12.341], [6.226, 5.941, 5.722], [8.746, 0.332, 5.601], [5.203, 4.356, 9.173], [3.796, 6.453, 10.777], [8.416, 2.32, 7.375], [9.221, 0.808, 10.327], [4.13, 3.16, 9.309], [5.539, 1.998, 6.151], [4.389, 0.881, 5.881], [10.252, 5.61, 12.15], [10.19, 8.116, 10.214], [10.039, 1.991, 11.067], [3.386, 0.126, 6.922], [1.372, 0.995, 12.686], [0.479, 4.884, 9.894], [2.026, 5.938, 6.085], [8.851, 10.116, 11.381], [4.697, 9.039, 11.844], [6.701, 3.695, 9.112], [6.88, 1.986, 5.228], [7.811, 8.13, 5.463], [4.512, 8.522, 8.909], [0.859, 4.606, 8.381], [1.318, 3.615, 12.128], [1.075, 2.13, 11.586], [1.22, 8.806, 6.575], [1.037, 5.021, 11.395], [4.915, 5.316, 10.451], [9.922, 4.499, 5.838], [8.8, 5.603, 5.442], [1.813, 5.718, 7.686], [5.887, 7.891, 8.39], [9.413, 6.426, 13.198], [2.163, 1.859, 10.438], [5.946, 9.293, 12.811], [4.932, 5.23, 7.841], [3.539, 5.602, 5.619], [1.659, 9.572, 10.798], [2.041, 7.699, 15.187], [0.9, 5.006, 5.322], [4.806, 9.441, 10.254], [0.641, 9.263, 9.569], [7.859, 1.39, 9.7], [7.674, 8.075, 10.127], [4.967, 3.49, 5.927], [1.839, 7.519, 5.832], [10.402, 6.662, 14.468], [8.409, 1.913, 5.804], [7.998, 6.759, 7.679], [3.024, 1.074, 8.166], [6.253, 5.255, 23.256], [7.365, 3.506, 22.966], [4.951, 0.189, 20.481], [10.086, 0.003, 22.768], [8.116, 5.655, 13.877], [7.695, 1.756, 24.78], [5.999, 6.576, 15.005], [4.886, 1.753, 24.732], [10.085, 3.498, 22.764], [3.589, 0.003, 24.355], [5.245, 4.588, 17.084], [2.117, 0.002, 22.963], [7.366, 0.008, 22.966], [7.346, 3.413, 20.544], [1.001, 1.752, 23.245], [0.926, 8.225, 21.011], [1.003, 8.753, 23.248], [2.444, 8.754, 24.778], [2.444, 1.755, 24.771], [8.841, 3.503, 24.353], [1.003, 5.252, 23.246], [3.909, 3.823, 20.762], [3.737, 5.726, 20.27], [6.0, 4.912, 21.141], [6.254, 8.757, 23.254], [3.566, 1.675, 21.01], [7.352, 8.602, 19.281], [7.468, 6.898, 20.392], [4.837, 0.006, 22.772], [5.33, 6.87, 20.591], [9.515, 6.779, 20.687], [8.84, 0.005, 24.355], [7.697, 5.254, 24.782], [9.398, 7.612, 16.838], [10.138, 1.754, 24.724], [4.887, 5.254, 24.731], [2.115, 7.003, 22.964], [6.25, 1.756, 23.255], [7.168, 3.64, 18.568], [4.835, 3.178, 19.113], [3.589, 7.002, 24.356], [3.587, 3.503, 24.355], [9.779, 0.302, 20.66], [10.084, 7.002, 22.764], [4.887, 8.752, 24.728], [5.973, 8.902, 21.074], [2.444, 5.253, 24.777], [1.038, 9.065, 13.4], [6.183, 1.8, 21.154], [8.843, 7.003, 24.356], [7.697, 8.759, 24.782], [0.817, 1.701, 21.112], [0.054, 3.608, 20.568], [0.676, 5.409, 21.149], [4.836, 7.003, 22.771], [10.139, 5.251, 24.721], [4.836, 3.503, 22.773], [2.116, 3.505, 22.96], [10.139, 8.748, 24.724], [8.107, 9.135, 17.423], [2.125, 7.997, 18.705], [5.606, 7.613, 18.759], [8.846, 4.784, 20.617], [2.273, 1.452, 19.491], [9.437, 7.31, 18.755], [7.365, 7.006, 22.971], [7.556, 0.654, 17.263], [6.19, 8.899, 14.746], [2.089, 3.473, 19.818], [8.844, 9.08, 20.64], [5.955, 2.122, 17.105], [6.571, 0.045, 18.994], [10.056, 3.209, 18.592], [8.039, 7.876, 15.044], [9.188, 1.867, 16.581], [10.144, 1.91, 17.783], [7.482, 6.391, 15.129], [8.146, 5.935, 16.421], [1.969, 8.772, 19.969], [0.003, 9.027, 15.769], [9.442, 0.748, 18.622], [3.996, 6.817, 17.127], [0.618, 6.385, 16.743], [1.188, 6.317, 15.336], [8.843, 7.747, 12.495], [4.633, 8.815, 15.796], [4.08, 0.561, 16.376], [1.196, 10.176, 19.702], [2.033, 5.198, 14.937], [3.312, 9.094, 20.664], [5.778, 3.457, 17.886], [2.149, 10.266, 15.293], [6.72, 0.106, 15.577], [3.825, 0.48, 18.754], [8.85, 2.089, 20.818], [1.289, 9.119, 14.97], [1.129, 1.59, 17.611]]}, "structure_after_r2SCAN": {"cell_angstrom": [10.5, 10.5, 30.0], "elements": "Si O Si Si Si O O O O Si O O Si O O O O O Si O O Si O O Si Si O Si O Si O O O O Si O O Si O Si O O O Si Si O Si Si Si O Si O O O Si O O O O O O O O Si O O O O O Si O O Hf O Hf O O O O O O Hf O O O Hf Hf O Hf O O Hf Hf Hf O O Hf O Hf O O Hf Hf Hf O Hf O O O Hf O O Hf Hf Hf O O O O O O Hf O O Hf O O O O O O O O O O Hf O O Hf Hf O O O O O O O P P O P O O Sr O P O O Sr O O O P O O O O P O", "tags": "0000100111000100000111001101100111011011100001101100001110011011110010002212121222122121222221112111211221222211221221211221112222211111121111111111111111111111111111111", "positions_angstrom": [[8.664, 9.329, 6.212], [10.185, 8.838, 6.151], [7.684, 6.596, 6.065], [7.259, 2.282, 8.49], [8.912, 8.535, 11.092], [2.057, 10.131, 6.133], [5.978, 1.662, 7.697], [2.421, 5.891, 11.364], [4.39, 7.497, 11.918], [2.782, 2.367, 9.042], [9.453, 3.037, 5.218], [3.985, 9.291, 7.608], [4.941, 5.082, 6.238], [10.271, 0.121, 9.249], [10.035, 4.465, 7.467], [1.264, 8.725, 8.196], [8.048, 9.364, 7.732], [1.68, 3.224, 8.264], [7.469, 8.053, 8.531], [3.571, 9.988, 12.488], [3.53, 7.348, 9.444], [1.986, 10.079, 12.306], [6.226, 5.941, 5.722], [8.746, 0.332, 5.601], [5.209, 4.371, 9.181], [3.817, 6.486, 10.802], [8.416, 2.32, 7.375], [9.238, 0.826, 10.311], [4.136, 3.176, 9.301], [5.539, 1.998, 6.151], [4.389, 0.881, 5.881], [10.276, 5.658, 12.161], [10.223, 8.137, 10.219], [10.047, 2.027, 11.029], [3.386, 0.126, 6.922], [1.378, 1.033, 12.653], [0.5, 4.901, 9.897], [2.026, 5.938, 6.085], [8.868, 10.135, 11.357], [4.769, 9.088, 11.841], [6.702, 3.697, 9.108], [6.88, 1.986, 5.228], [7.811, 8.13, 5.463], [4.512, 8.522, 8.909], [0.859, 4.606, 8.381], [1.313, 3.648, 12.137], [1.074, 2.173, 11.57], [1.22, 8.806, 6.575], [1.05, 5.056, 11.403], [4.93, 5.345, 10.45], [9.922, 4.499, 5.838], [8.8, 5.603, 5.442], [1.813, 5.718, 7.686], [5.887, 7.891, 8.39], [9.571, 6.54, 13.262], [2.178, 1.896, 10.438], [6.022, 9.344, 12.811], [4.932, 5.23, 7.841], [3.539, 5.602, 5.619], [1.7, 9.604, 10.78], [2.262, 7.895, 15.238], [0.9, 5.006, 5.322], [4.862, 9.446, 10.235], [0.664, 9.285, 9.572], [7.863, 1.391, 9.691], [7.71, 8.064, 10.124], [4.967, 3.49, 5.927], [1.839, 7.519, 5.832], [10.685, 6.826, 14.404], [8.409, 1.913, 5.804], [7.998, 6.759, 7.679], [3.024, 1.074, 8.166], [6.48, 5.625, 23.301], [7.592, 3.875, 23.011], [5.17, 0.557, 20.514], [10.313, 0.372, 22.813], [8.328, 5.82, 14.066], [7.922, 2.126, 24.825], [6.223, 6.841, 15.094], [5.114, 2.122, 24.777], [10.312, 3.868, 22.809], [3.816, 0.372, 24.4], [5.55, 4.926, 17.144], [2.344, 0.371, 23.008], [7.594, 0.377, 23.011], [7.582, 3.759, 20.581], [1.228, 2.122, 23.29], [1.151, 8.602, 21.065], [1.23, 9.122, 23.292], [2.672, 9.123, 24.822], [2.671, 2.125, 24.816], [9.068, 3.872, 24.398], [1.23, 5.621, 23.291], [4.156, 4.169, 20.797], [4.005, 6.066, 20.234], [6.233, 5.26, 21.177], [6.481, 9.126, 23.299], [3.787, 2.037, 21.033], [7.565, 8.976, 19.336], [7.688, 7.262, 20.442], [5.064, 0.375, 22.817], [5.571, 7.222, 20.631], [9.732, 7.133, 20.753], [9.067, 0.374, 24.4], [7.924, 5.623, 24.827], [9.619, 7.919, 16.93], [10.366, 2.123, 24.769], [5.114, 5.624, 24.775], [2.342, 7.372, 23.009], [6.478, 2.125, 23.3], [7.431, 3.847, 18.58], [5.088, 3.509, 19.147], [3.816, 7.371, 24.401], [3.814, 3.872, 24.4], [10.004, 0.661, 20.712], [10.311, 7.371, 22.809], [5.114, 9.122, 24.772], [6.192, 9.272, 21.113], [2.671, 5.622, 24.821], [1.203, 9.144, 13.42], [6.401, 2.166, 21.197], [9.07, 7.373, 24.4], [7.924, 9.129, 24.826], [1.049, 2.076, 21.145], [0.292, 3.978, 20.6], [0.904, 5.775, 21.195], [5.063, 7.373, 22.816], [10.366, 5.62, 24.766], [5.063, 3.872, 22.817], [2.343, 3.874, 23.004], [10.366, 9.118, 24.768], [8.336, 9.468, 17.468], [2.346, 8.374, 18.755], [5.825, 7.984, 18.808], [9.07, 5.14, 20.628], [2.486, 1.823, 19.516], [9.716, 7.668, 18.832], [7.592, 7.376, 23.016], [7.753, 0.973, 17.264], [6.354, 9.107, 14.779], [2.331, 3.842, 19.848], [9.06, 9.448, 20.687], [6.131, 2.425, 17.098], [6.792, 0.408, 19.019], [10.28, 3.543, 18.629], [8.266, 8.131, 15.098], [9.386, 2.197, 16.616], [10.337, 2.241, 17.825], [7.703, 6.658, 15.256], [8.34, 6.251, 16.574], [2.182, 9.15, 20.019], [0.242, 9.254, 15.796], [9.632, 1.096, 18.674], [4.156, 7.09, 17.284], [0.773, 6.626, 16.754], [1.401, 6.516, 15.376], [8.931, 7.811, 12.519], [4.825, 9.045, 15.849], [4.263, 0.798, 16.413], [1.408, 10.546, 19.746], [2.279, 5.397, 15.059], [3.522, 9.48, 20.709], [6.024, 3.748, 17.911], [2.384, 10.457, 15.209], [6.889, 0.334, 15.61], [4.038, 0.838, 18.788], [9.085, 2.454, 20.879], [1.513, 9.298, 14.971], [1.318, 1.905, 17.644]]}, "run_times": ["melt and quench of 2 cells with the learned potential PET-MAD, 64 runs (169 atoms): 3,320 to 8,867 s each on 4 vCPUs (AMD EPYC).", "r²SCAN relaxation, 127 runs (169 atoms): 142 to 1,340 s each on 16 vCPUs (AMD EPYC, Intel Xeon).", "HSE06 single point, 4 runs (169 atoms): 420 to 1,516 s each on 16 vCPUs (AMD EPYC, Intel Xeon)."]}